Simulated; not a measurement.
{"formula": "CsAgSnF6", "space_group": "P312", "property": "relaxed structure and formation energy", "method": {"name": "r²SCAN", "program": "dft", "known_error": "On oxides and halides in our tests, it missed measured formation enthalpies by 0.07 eV per atom and volumes by 1% on average. Its competing phases and elements may have used any of our builds. Put on one zero, their energies agreed within 0.13 meV per atom in nine of ten, but about one magnetic run in fifty ended in another state."}, "notes": ["A learned potential took the relaxation's first steps, and DFT finished it. No distortion of lower symmetry was looked for, except any that an order of spins or orbitals brings, so the crystal may be unstable against one.", "The values with spin–orbit coupling rest on a further run, with no atom moved. All the others leave it out.", "The hull is built from a list of measured and predicted phases of these elements, in the same method. Most of those were relaxed by a learned potential and then loosely by DFT, which in a few left the potential's cell as it was.", "In our tests the cohesive energies of 22 transition metals missed by 0.4 eV per atom on average, and a compound carries its elements' errors in proportion.", "The formation energy is relative to bcc Cs, fcc Ag, grey Sn and F₂ molecules.", "Our list of phases has no other structure of this formula, so none was compared.", "r²SCAN puts Cu's and Ag's filled d levels too high, so such a compound's gap is typically 1 to 2 eV too narrow, and can close.", "With spin–orbit coupling a gap in r²SCAN is usually too narrow, so it needn't be nearer the real one than the gap without."], "values": {"formation_energy_eV_per_atom": -2.52, "energy_above_hull_meV_per_atom": 22, "cohesive_energy_eV_per_atom": 3.86, "band_gap_eV": 3.16, "gap_is_direct": true, "least_direct_gap_eV": 3.16, "density_g_per_cm3": 4.04, "volume_Å3_per_atom": 21.65, "magnetic_order": "none", "formation_energy_with_spin_orbit_eV_per_atom": -2.515, "band_gap_with_spin_orbit_eV": 3.05, "least_direct_gap_with_spin_orbit_eV": 3.05, "dimensions_of_bonding": 3, "is_polar": false, "nearest_neighbours_Å": {"Sn–F": 1.98, "Ag–F": 2.47, "Cs–F": 3.01}, "neighbours": {"Cs": "6 F at 3.01 Å [CsF₆ octahedron, angles 83 to 105°]", "Ag": "6 F at 2.47 Å", "Sn": "6 F at 1.98 Å [SnF₆ octahedron]", "F": "1 Sn at 1.98 Å, 1 Ag at 2.47 Å (Sn–F–Ag 103°) and 1 Cs at 3.01 Å"}, "shortest_distances_of_other_pairs_Å": {"Ag–Sn": 3.5}, "lowest_mixture_of_other_formulas": [{"formula": "Ag2SnF6", "space_group": "C2/m", "share_of_atoms": 0.5, "formation_energy_eV_per_atom": -2.068, "structure_is_from": "our own calculations"}, {"formula": "Cs2SnF6", "space_group": "P-3m1", "share_of_atoms": 0.5, "formation_energy_eV_per_atom": -3.016, "structure_is_from": "the Materials Project"}], "energy_above_that_mixture_meV_per_atom": 22}, "structure": {"cell": {"a": 6.066, "c": 6.115}, "sites": [["Cs", "1a", 0, 0, 0], ["Ag", "1d", "1/3", "2/3", 0.5], ["Sn", "1f", "2/3", "1/3", 0.5], ["F", "6l", 0.4059, 0.0588, 0.6846]], "relaxed_in": "r²SCAN", "before_relaxation": {"source": "a calculated one from the Alexandria database", "space_group": "P312", "cell": {"a": 6.2, "c": 6.04}, "sites": [["Cs", "1a", 0, 0, 0], ["Ag", "1d", "1/3", "2/3", 0.5], ["Sn", "1f", "2/3", "1/3", 0.5], ["F", "6l", 0.4077, 0.0593, 0.6893]]}}, "notes_on_the_results": {"notes": ["Through its 6 F, Ag shares edges with 3 Sn. Through its 6 F, Sn shares edges with 3 Ag. That count leaves out Cs.", "The relaxed crystal is itself among the listed phases, one from Alexandria.", "No moments survive from a start with parallel spins.", "The band gap is direct, at Γ. The valence bands are as high at a point near k = (0, 0, 0.27), to within 0.01 eV. Here k is in the reciprocal axes of the conventional cell."]}, "run_times": {"relaxation_and_ground_state": ["The learned potential PET-MAD, first guess at the structure, which DFT may not use (9 atoms): 10 s on 4 vCPUs (AMD EPYC).", "r²SCAN single point, 3 runs (9 atoms): from 7 s (4×4×4 k-mesh) to 16 s (6×6×6 k-mesh) on 4 vCPUs (Intel Xeon), summing to 39 s.", "r²SCAN relaxation (9 atoms, 4×4×4 k-mesh, 4 steps): 21 s on 4 vCPUs (Intel Xeon).", "r²SCAN single point with band energies, 2 runs (9 atoms, 4×4×4 k-mesh): 10 s (bands at 9 k-points) and 19 s (bands at 63 k-points) on 4 vCPUs (Intel Xeon).", "r²SCAN+SOC single point with band energies, 2 runs (9 atoms, 4×4×4 k-mesh): 13 s (bands at 11 k-points) and 16 s (with a search for the band edges over many further k-points) on 16 vCPUs (Intel Xeon).", "Together these used 14 vCPU-minutes."]}}